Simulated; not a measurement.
{"formula": "Ca2PdAlO6", "space_group": "P2_1/c", "property": "relaxed structure and formation energy", "method": {"name": "r²SCAN", "program": "dft", "known_error": "On oxides and halides in our tests, it missed measured formation enthalpies by 0.07 eV per atom and volumes by 1% on average. Its competing phases and elements may have used any of our builds. Put on one zero, their energies agreed within 0.13 meV per atom in nine of ten, but about one magnetic run in fifty ended in another state."}, "notes": ["A learned potential took the relaxation's first steps, and DFT finished it. No distortion of lower symmetry was looked for, except any that an order of spins or orbitals brings, so the crystal may be unstable against one.", "The hull is built from a list of measured and predicted phases of these elements, in the same method. Most of those were relaxed by a learned potential and then loosely by DFT, which in a few left the potential's cell as it was.", "In our tests the cohesive energies of 22 transition metals missed by 0.4 eV per atom on average, and a compound carries its elements' errors in proportion.", "The states at the Fermi level are averaged over about 0.1 eV.", "A label such as O1 counts that element's sites, in the structure's order.", "The formation energy is relative to fcc Ca, fcc Pd (ferromagnetic in r²SCAN, unlike the real metal; the moments lower that metal by about 10 meV per Pd atom), fcc Al and O₂ molecules.", "Our list of phases has no other structure of this formula, so none was compared."], "caution": "Some of these results are doubtful; see the notes after them.", "values": {"formation_energy_eV_per_atom": -2.263, "energy_above_hull_meV_per_atom": 75, "cohesive_energy_eV_per_atom": 5.15, "band_gap_eV": 0.0, "states_at_fermi_level_per_eV_per_atom": 0.54, "unenhanced_sommerfeld_coefficient_mJ_per_K2_per_mol_of_atoms": 1.27, "density_g_per_cm3": 4.79, "volume_Å3_per_atom": 10.74, "magnetic_order": "none", "kind_of_order_is_decided_in_this_method": false, "list_of_orders": [{"order": "no moments", "energy_meV_per_magnetic_atom": -2.8}, {"order": "parallel spins (0.2 μB on Pd)", "energy_meV_per_magnetic_atom": 0}], "dimensions_of_bonding": 3, "is_polar": false, "nearest_neighbours_Å": {"Al–O": 1.89, "Pd–O": 1.97, "Ca–O": 2.3}, "neighbours": {"Ca": "8 O at 2.30 to 2.62 Å [2 more O at 3.05 to 3.09 Å]", "Pd": "6 O (2 at 1.97, 2 at 1.98 and 2 at 1.99 Å) [PdO₆ octahedron]", "Al": "6 O (2 at 1.89, 2 at 1.90 and 2 at 1.91 Å) [AlO₆ octahedron]", "O1": "1 Al at 1.91 Å, 1 Pd at 1.98 Å (Al–O–Pd 153°) and 3 Ca (1 at 2.32, 1 at 2.54 and 1 at 2.61 Å)", "O2": "1 Al at 1.90 Å, 1 Pd at 1.99 Å (Al–O–Pd 152°) and 3 Ca (1 at 2.32, 1 at 2.54 and 1 at 2.62 Å)", "O3": "1 Al at 1.89 Å, 1 Pd at 1.97 Å (Al–O–Pd 153°) and 2 Ca at 2.30 and 2.39 Å"}, "shortest_distances_of_other_pairs_Å": {"Ca–Pd": 3.07, "Ca–Al": 3.07, "Ca–Ca": 3.7, "Pd–Al": 3.76}, "lowest_mixture_of_other_formulas": [{"formula": "CaAl2O4", "space_group": "P2_1/m", "share_of_atoms": 0.35, "formation_energy_eV_per_atom": -3.327, "structure_is_from": "the Materials Project"}, {"formula": "Ca2PdO4", "space_group": "Pbam", "share_of_atoms": 0.35, "formation_energy_eV_per_atom": -2.14, "structure_is_from": "OQMD"}, {"formula": "CaPdO3", "space_group": "P2_1/m", "share_of_atoms": 0.25, "formation_energy_eV_per_atom": -1.692, "structure_is_by_analogy": true}, {"formula": "O2", "space_group": "C2/m", "share_of_atoms": 0.05, "formation_energy_eV_per_atom": -0.028, "structure_is_from": "the Materials Project"}], "energy_above_that_mixture_meV_per_atom": 75}, "structure": {"cell": {"a": 5.308, "b": 5.387, "c": 9.193, "beta": 125.19}, "sites": [["Ca", "4e", 0.2394, 0.0485, 0.7498], ["Pd", "2a", 0, 0, 0], ["Al", "2d", 0.5, 0, 0.5], ["O", "4e", 0.1685, 0.2009, 0.4585], ["O", "4e", 0.2576, 0.7126, 0.457], ["O", "4e", 0.3376, 0.0173, 0.256]], "relaxed_in": "r²SCAN", "before_relaxation": {"source": "a calculated one from the Alexandria database", "space_group": "P2_1/c", "cell": {"a": 5.374, "b": 5.466, "c": 9.306, "beta": 125.17}, "sites": [["Ca", "4e", 0.2391, 0.0511, 0.7502], ["Pd", "2a", 0, 0, 0], ["Al", "2d", 0.5, 0, 0.5], ["O", "4e", 0.1654, 0.1981, 0.4562], ["O", "4e", 0.2586, 0.7125, 0.4545], ["O", "4e", 0.3438, 0.0205, 0.2575]]}}, "notes_on_the_results": {"notes": ["Through its 8 O, Ca shares faces with 1 Pd and 1 Al, edges with 4 Ca, 2 Pd and 2 Al, and corners with 6 Ca, 1 Pd and 1 Al. Through its 6 O, Pd shares faces with 2 Ca, edges with 4 Ca, and corners with 2 Ca and 6 Al. Through its 6 O, Al shares faces with 2 Ca, edges with 4 Ca, and corners with 2 Ca and 6 Pd.", "The magnetic order is undecided, since the lowest states are too close to rank with confidence. One of them has a net moment of 0.9 μB per formula unit, and the values are for another.", "This is the lowest state found from nine collinear starts. The list's distances and energies, per Pd, are from rougher runs with fewer k-points, on the structure relaxed from parallel spins. With the two compared states relaxed and with the full k-points, this state lies 0.8 meV per Pd below parallel spins."]}, "run_times": {"relaxation_and_ground_state": ["The learned potential PET-MAD, first guess at the structure, which DFT may not use (20 atoms): 15 s on 4 vCPUs (AMD EPYC).", "r²SCAN single point, 2 runs (20 atoms): 15 s (126 k-points, light settings) and 17 s (48 k-points, spin-polarised) on 4 vCPUs (AMD EPYC).", "r²SCAN single point, 16 runs: from 10 s (20 atoms, 126 k-points, spin-polarised, light settings) to 34 s (40 atoms, 70 k-points, spin-polarised, light settings) on 16 vCPUs (AMD EPYC), summing to 4.9 min.", "r²SCAN relaxation, 2 runs (20 atoms, 200 k-points, 4 steps): 19 s and 28 s (spin-polarised) on 16 vCPUs (AMD EPYC).", "r²SCAN single point with band energies (20 atoms, 216 k-points, bands at 311 k-points): 31 s on 16 vCPUs (AMD EPYC).", "Together these used 1.7 vCPU-hours."]}}